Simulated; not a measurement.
{"material": "amorphous SiO₂/largely crystalline HfO₂ with an oxide layer of 75% Mg and 25% Ge", "family": "dipole layers between amorphous silica and largely crystalline hafnia", "design": {"dopant": "Ge", "codopant": "Mg", "share": 75}, "added_cations_1e14_per_cm2": {"Ge": 1.81, "Mg": 5.44}, "method": "Learned potentials made this structure. NEP89 quenched the two films, and PET-MAD relaxed them, and then, with every mass set to 25 u, melted the middle of the stack at 5000 K, held it at 3200 K for 4.5 ps, cooled it to 1400 K in 9 ps and then to 100 K, and relaxed it. r²SCAN at 500 eV (PAW, Γ point, dipole correction) then relaxed it for up to 12 steps, towards 0.12 eV/Å. Atoms tagged 0 stayed where the potentials put them, and those tagged 2 moved as one body. The undoped stacks' and crystalline oxides' values were calculated beforehand in the DFT code, with the same PAW files. A threshold shift is the vacuum step of a blank, which is the same stack with a layer of HfO₂, less this stack's.", "check_against_measurements": "This method missed its check: for six elements, differences between mean shifts were 0.32 V off, where 0.25 was allowed and predicting no change gives 0.44. That supports a large change's direction, and not its size. The other quantities are unchecked. No measured shift was compared for Ge.", "limits": "There is no silicon channel, gate metal or fixed charge, and the layer was put at the interface by hand. The potentials have no explicit long-range electrostatics. PET-MAD's energies favour large dipoles more than r²SCAN's do, so it probably exaggerates differences between layers. The slab's free faces can set its gap. The melt's height is fixed by an assumed volume for each oxide, which the added thickness mostly repeats.", "note": "This is one small glass. Its step scatters from glass to glass by 0.6 to 1.2 V, depending on the layer, so only the mean of many is a prediction. A state's shares are as the DFT code divides it among the atoms, and another division would give other shares.", "zero_of_the_shifts": "The blank only adds HfO₂ to HfO₂, which should shift nothing, yet its vacuum step lies 0.26 ± 0.05 V from that of the stack with no layer, for an unknown cause. So the zero of these shifts is unsure by about that much, and those from the blank were mostly more negative than the measured ones.", "threshold_shift_of_all_cells_V": {"mean": -0.305, "standard_error": 0.086, "cells": 127, "mean_from_the_stack_with_no_layer": -0.042}, "r2SCAN": {"vacuum_step_hafnia_less_silica_eV": -0.54, "slab_gap_eV": 4.118, "highest_filled_state_shares": {"O": 0.94, "Si": 0.02, "Hf": 0.04, "Mg": 0.0, "Ge": 0.0}, "lowest_empty_state_shares": {"O": 0.59, "Si": 0.34, "Hf": 0.01, "Mg": 0.04, "Ge": 0.02}, "threshold_shift_V": -1.004, "largest_force_left_eV_per_angstrom": 0.066, "dopants": {"Ge": {"effective_coordination_number": 3.95, "oxygen_bond_angstrom": 1.747, "share_of_its_oxygens_on_Si": 0.38, "share_of_its_oxygens_on_Hf": 0.62}, "Mg": {"effective_coordination_number": 3.85, "oxygen_bond_angstrom": 2.005, "share_of_its_oxygens_on_Si": 0.57, "share_of_its_oxygens_on_Hf": 0.57}}, "Si_O_Si_bridges": 39, "oxygens_on_one_Si": 18, "O_O_bonds": 0}, "structure_from_the_learned_potentials": {"cell_angstrom": [10.5, 10.5, 28.0], "elements": "O Si Si Si O O O Si O O O O O O O Si O O Si Si O O Si O O Si O O Si O Si O Si O Si O O O Si O O O O O Si Si O O O Si O O O O Si O O Si O O O O O Si O Si O Si Si Si O O O O O Hf O Hf O O Hf Hf Hf Hf Hf O O O Hf O O O O Hf O Hf O O O O O O O O O O O O O Hf O Hf Hf O Hf Hf O O O O Hf Hf O O O Hf O O Hf O Hf Hf Hf O O O Hf O O O O Hf O O Mg O Ge Mg O O Mg O O Mg Mg O O O Mg O Ge O", "tags": "111010100110101011000100100011101000011111101111011010101000010100111010111121111111212121222221221212221222122122211111211122211122221122122121111111111111111111", "positions_angstrom": [[1.29, 6.879, 16.055], [5.997, 9.815, 10.01], [0.173, 7.378, 15.019], [6.634, 8.382, 7.362], [5.34, 0.959, 15.387], [3.826, 2.789, 8.677], [4.467, 9.609, 10.219], [9.465, 2.589, 8.13], [0.504, 2.255, 7.666], [10.322, 4.649, 11.912], [2.035, 8.238, 8.875], [0.215, 10.23, 7.624], [3.186, 7.995, 13.676], [9.564, 5.928, 5.943], [6.397, 0.928, 9.899], [0.152, 10.073, 5.988], [0.587, 1.808, 12.188], [6.707, 3.491, 10.897], [8.408, 1.641, 5.693], [4.251, 2.934, 7.138], [5.741, 6.997, 7.364], [2.517, 10.458, 13.174], [5.97, 5.375, 7.285], [7.142, 5.053, 6.222], [6.644, 6.266, 10.843], [5.689, 0.572, 5.956], [8.088, 7.968, 6.819], [10.138, 7.206, 8.253], [10.271, 1.304, 10.885], [2.368, 5.24, 12.568], [6.1, 4.926, 10.292], [8.391, 1.663, 7.328], [3.642, 3.381, 10.187], [6.766, 9.087, 8.805], [2.854, 0.858, 6.001], [1.548, 0.157, 5.329], [4.211, 0.313, 5.286], [1.036, 0.655, 9.889], [0.951, 7.196, 9.17], [8.358, 0.665, 15.637], [4.453, 4.76, 10.389], [5.741, 7.055, 13.696], [2.073, 3.633, 10.551], [4.683, 4.481, 6.838], [1.509, 7.034, 17.745], [1.97, 8.916, 13.144], [0.056, 6.238, 13.883], [9.52, 2.259, 9.764], [3.076, 2.492, 6.076], [4.468, 7.542, 14.551], [1.105, 5.988, 10.16], [6.43, 4.784, 8.721], [1.52, 8.595, 11.662], [9.149, 4.119, 7.734], [9.527, 5.118, 13.284], [2.651, 0.53, 7.611], [0.705, 8.798, 14.264], [9.586, 7.378, 6.72], [9.504, 0.503, 5.295], [8.792, 3.213, 5.295], [6.974, 1.133, 5.105], [4.411, 2.266, 11.153], [6.045, 9.573, 6.45], [6.036, 2.037, 11.009], [5.433, 1.809, 6.992], [8.686, 4.574, 6.24], [6.898, 9.319, 11.345], [7.619, 10.467, 12.28], [1.352, 4.882, 11.375], [1.196, 0.878, 8.245], [7.67, 9.69, 13.677], [10.424, 8.464, 5.823], [8.657, 2.784, 19.167], [1.658, 4.139, 15.448], [1.368, 2.842, 19.137], [8.432, 6.887, 17.361], [10.219, 1.412, 21.08], [3.181, 4.086, 18.762], [5.08, 8.058, 19.132], [1.577, 5.459, 18.378], [4.883, 1.47, 17.479], [10.064, 4.18, 18.745], [10.247, 9.357, 18.839], [6.697, 9.371, 18.834], [6.719, 5.191, 22.469], [4.94, 2.844, 19.193], [4.97, 9.143, 22.833], [6.758, 2.81, 17.29], [4.97, 7.775, 21.363], [5.003, 8.624, 15.613], [3.214, 3.94, 20.883], [6.718, 6.659, 21.074], [10.222, 3.94, 20.886], [10.218, 5.189, 22.471], [3.216, 1.411, 21.078], [8.411, 1.426, 17.497], [4.966, 3.894, 22.833], [1.471, 9.14, 22.835], [10.369, 0.082, 17.181], [10.218, 6.659, 21.078], [6.786, 5.717, 16.783], [1.47, 3.893, 22.845], [1.468, 1.082, 22.895], [8.468, 1.086, 22.894], [4.895, 0.104, 19.022], [8.465, 6.338, 22.892], [6.726, 3.938, 20.886], [4.97, 1.084, 22.887], [4.744, 5.275, 18.401], [4.969, 2.525, 21.362], [6.726, 9.188, 20.88], [1.522, 1.361, 17.487], [1.468, 7.774, 21.36], [1.467, 6.336, 22.892], [8.469, 7.776, 21.361], [3.194, 4.602, 14.263], [3.203, 2.761, 17.254], [8.368, 5.352, 18.894], [9.533, 3.81, 14.305], [1.557, 8.02, 19.308], [10.218, 10.436, 22.466], [3.264, 9.335, 18.765], [1.497, 0.055, 19.051], [8.04, 5.703, 13.287], [3.22, 6.66, 21.078], [6.721, 10.44, 22.465], [10.221, 9.189, 20.879], [8.527, 0.047, 18.975], [6.576, 4.332, 18.541], [8.356, 8.02, 19.219], [1.468, 2.527, 21.369], [8.47, 2.529, 21.367], [3.218, 10.436, 22.464], [8.474, 3.894, 22.844], [9.232, 7.815, 15.589], [10.244, 2.746, 17.064], [3.217, 5.189, 22.47], [6.722, 1.411, 21.075], [3.027, 7.716, 17.52], [4.97, 6.336, 22.895], [8.472, 9.143, 22.836], [6.658, 9.937, 15.509], [3.218, 9.188, 20.878], [3.03, 2.573, 13.655], [7.048, 7.266, 12.343], [9.034, 0.421, 11.562], [1.704, 1.462, 13.563], [4.975, 2.086, 13.864], [10.38, 7.573, 17.855], [0.89, 1.251, 15.078], [6.43, 5.383, 14.659], [6.635, 0.331, 17.399], [3.175, 0.226, 17.166], [4.885, 6.926, 17.267], [2.615, 9.408, 10.298], [5.116, 3.99, 14.18], [4.062, 6.164, 15.367], [7.118, 8.446, 17.028], [10.031, 10.26, 15.238], [6.549, 1.29, 12.426], [10.485, 3.977, 15.749], [9.738, 5.155, 16.828]]}, "structure_after_r2SCAN": {"cell_angstrom": [10.5, 10.5, 28.0], "elements": "O Si Si Si O O O Si O O O O O O O Si O O Si Si O O Si O O Si O O Si O Si O Si O Si O O O Si O O O O O Si Si O O O Si O O O O Si O O Si O O O O O Si O Si O Si Si Si O O O O O Hf O Hf O O Hf Hf Hf Hf Hf O O O Hf O O O O Hf O Hf O O O O O O O O O O O O O Hf O Hf Hf O Hf Hf O O O O Hf Hf O O O Hf O O Hf O Hf Hf Hf O O O Hf O O O O Hf O O Mg O Ge Mg O O Mg O O Mg Mg O O O Mg O Ge O", "tags": "111010100110101011000100100011101000011111101111011010101000010100111010111121111111212121222221221212221222122122211111211122211122221122122121111111111111111111", "positions_angstrom": [[1.395, 7.215, 15.887], [6.059, 9.922, 9.972], [0.261, 7.687, 14.863], [6.634, 8.382, 7.362], [5.428, 1.276, 15.245], [3.826, 2.789, 8.677], [4.529, 9.748, 10.19], [9.465, 2.589, 8.13], [0.504, 2.255, 7.666], [10.423, 4.884, 11.798], [2.046, 8.363, 8.744], [0.215, 10.23, 7.624], [3.28, 8.29, 13.541], [9.564, 5.928, 5.943], [6.483, 1.029, 9.818], [0.152, 10.073, 5.988], [0.595, 2.013, 12.142], [6.773, 3.606, 10.898], [8.408, 1.641, 5.693], [4.251, 2.934, 7.138], [5.741, 6.997, 7.364], [2.572, 10.715, 12.94], [5.97, 5.375, 7.285], [7.142, 5.053, 6.222], [6.643, 6.404, 10.74], [5.689, 0.572, 5.956], [8.088, 7.968, 6.819], [10.138, 7.206, 8.253], [10.333, 1.398, 10.864], [2.474, 5.482, 12.457], [6.129, 5.019, 10.283], [8.391, 1.663, 7.328], [3.697, 3.429, 10.179], [6.766, 9.087, 8.805], [2.854, 0.858, 6.001], [1.548, 0.157, 5.329], [4.211, 0.313, 5.286], [1.072, 0.717, 9.881], [1.013, 7.283, 9.079], [8.46, 0.997, 15.46], [4.49, 4.818, 10.368], [5.783, 7.261, 13.537], [2.14, 3.702, 10.562], [4.683, 4.481, 6.838], [1.623, 7.421, 17.573], [2.044, 9.166, 12.996], [0.133, 6.537, 13.734], [9.528, 2.314, 9.755], [3.076, 2.492, 6.076], [4.554, 7.812, 14.407], [1.3, 6.068, 10.016], [6.43, 4.784, 8.721], [1.573, 8.733, 11.548], [9.149, 4.119, 7.734], [9.62, 5.4, 13.144], [2.651, 0.53, 7.611], [0.786, 9.102, 14.108], [9.586, 7.378, 6.72], [9.504, 0.503, 5.295], [8.792, 3.213, 5.295], [6.974, 1.133, 5.105], [4.515, 2.334, 11.126], [6.045, 9.573, 6.45], [6.139, 2.134, 10.943], [5.433, 1.809, 6.992], [8.686, 4.574, 6.24], [6.977, 9.443, 11.291], [7.723, 10.579, 12.224], [1.469, 5.032, 11.293], [1.196, 0.878, 8.245], [7.76, 9.827, 13.62], [10.424, 8.464, 5.823], [8.759, 3.183, 18.99], [1.747, 4.45, 15.292], [1.494, 3.243, 18.963], [8.541, 7.267, 17.216], [10.341, 1.828, 20.908], [3.304, 4.478, 18.592], [5.191, 8.457, 18.96], [1.701, 5.854, 18.212], [4.998, 1.857, 17.316], [10.179, 4.566, 18.589], [10.36, 9.754, 18.675], [6.813, 9.777, 18.679], [6.841, 5.607, 22.297], [5.067, 3.24, 19.021], [5.092, 9.559, 22.661], [6.882, 3.209, 17.102], [5.092, 8.191, 21.191], [5.133, 8.905, 15.438], [3.336, 4.357, 20.711], [6.84, 7.075, 20.902], [10.344, 4.356, 20.714], [10.34, 5.606, 22.3], [3.338, 1.828, 20.906], [8.524, 1.804, 17.327], [5.088, 4.31, 22.662], [1.593, 9.556, 22.663], [10.458, 0.477, 17.038], [10.34, 7.076, 20.907], [6.902, 6.098, 16.632], [1.592, 4.309, 22.674], [1.59, 1.499, 22.724], [8.59, 1.502, 22.722], [5.008, 0.5, 18.854], [8.587, 6.754, 22.72], [6.848, 4.355, 20.714], [5.092, 1.5, 22.716], [4.866, 5.664, 18.243], [5.091, 2.941, 21.19], [6.848, 9.604, 20.708], [1.643, 1.743, 17.308], [1.59, 8.191, 21.188], [1.589, 6.752, 22.721], [8.591, 8.193, 21.189], [3.314, 4.883, 14.156], [3.335, 3.163, 17.071], [8.49, 5.746, 18.742], [9.611, 4.118, 14.188], [1.675, 8.414, 19.134], [10.34, 10.853, 22.294], [3.375, 9.733, 18.591], [1.616, 0.453, 18.877], [8.132, 5.974, 13.121], [3.342, 7.076, 20.906], [6.843, 10.856, 22.293], [10.343, 9.605, 20.707], [8.638, 0.451, 18.822], [6.698, 4.709, 18.378], [8.484, 8.422, 19.053], [1.59, 2.944, 21.197], [8.592, 2.945, 21.195], [3.34, 10.852, 22.293], [8.596, 4.31, 22.672], [9.326, 8.13, 15.432], [10.35, 3.116, 16.902], [3.339, 5.605, 22.298], [6.844, 1.827, 20.903], [3.129, 8.12, 17.337], [5.092, 6.753, 22.724], [8.594, 9.559, 22.664], [6.756, 10.266, 15.391], [3.34, 9.604, 20.706], [3.116, 2.848, 13.507], [7.099, 7.457, 12.2], [9.151, 0.452, 11.517], [1.811, 1.713, 13.442], [5.058, 2.37, 13.721], [10.505, 7.984, 17.679], [1.051, 1.513, 14.98], [6.552, 5.655, 14.543], [6.753, 0.73, 17.246], [3.295, 0.611, 17.0], [4.986, 7.308, 17.116], [2.691, 9.484, 10.19], [5.225, 4.261, 14.072], [4.12, 6.465, 15.255], [7.237, 8.836, 16.886], [10.139, 10.578, 15.116], [6.685, 1.408, 12.34], [10.577, 4.349, 15.609], [9.843, 5.539, 16.67]]}, "run_times": ["melt and quench of 2 cells with the learned potential PET-MAD, 64 runs (162 atoms): 1,965 to 5,062 s each on 4 vCPUs (AMD EPYC, Intel Xeon).", "r²SCAN relaxation, 128 runs (162 atoms): 95 to 1,274 s each on 16 vCPUs (AMD EPYC, Intel Xeon).", "HSE06 single point, 3 runs (162 atoms): 422 to 584 s each on 16 vCPUs (AMD EPYC)."]}